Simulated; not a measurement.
{"formula": "MgPtO3", "space_group": "R3c", "property": "effective masses", "method": {"name": "r²SCAN without spin–orbit coupling or phonons, as the bare bands' conductivity masses, averaged over each edge's carriers at 300 K", "program": "The DFT code and BoltzTraP2 26.3.1", "known_error": "We have no test on the edges of a gap that may lie between d levels, whose masses depend strongly on the functional."}, "notes": ["A carrier's mass is the harmonic mean over directions.", "The distance to the next band is the least at one k-point, among the states within 0.1 eV of the edge.", "Spin–orbit coupling on its heavy atoms can change the masses markedly.", "Coordinates of k are in the reciprocal axes of the conventional cell.", "The remaining notes are on the crystal's structure and ground state.", "In our tests on compounds of Rh, Ir, Pd, Pt or Au with oxygen or a halogen, the gap in r²SCAN was typically 30 to 50% narrower than HSE06's, which may itself be too wide."], "caution": "Some of these results are doubtful; see the notes after them.", "values": {"electron_mass_mₑ": 1.7, "electron_masses_by_direction_mₑ": {"in the ab plane": 1.5, "along c": 2.7}, "electron_density_of_states_mass_mₑ": 4.6, "effective_density_of_conduction_states_at_300_K_per_cm3": 2.5e+20, "conduction_bottom_at": "zone-boundary point k = (0, 0.5, 1)", "distance_to_the_next_conduction_band_eV": 0.49, "hole_mass_mₑ": 1.9, "hole_masses_by_direction_mₑ": {"in the ab plane": 2.7, "along c": 1.2}, "hole_density_of_states_mass_mₑ": 7.6, "effective_density_of_valence_states_at_300_K_per_cm3": 5.3e+20, "valence_top_at": "near k = (0.17, 0.41, 1)", "distance_to_the_next_valence_band_eV": 0.06}, "structure": {"cell": {"a": 5.149, "c": 13.722}, "sites": [["Mg", "6a", 0, 0, 0], ["Pt", "6a", 0, 0, 0.2027], ["O", "18b", 0.0348, 0.3631, 0.273]], "relaxed_in": "r²SCAN", "starting_structure": "a calculated one from the Open Quantum Materials Database"}, "ground_state": {"method": "r²SCAN", "program": "dft", "energy_above_hull_meV_per_atom": 21, "magnetic_order": "none"}, "notes_on_the_results": {"notes": ["The gap of these bands, 1.61 eV, is well under HSE06's with spin–orbit coupling, 2.73, so their edges may be other states than the real ones, or have other shapes."]}, "run_times": {"this_property": ["r²SCAN single point with band energies, 2 runs (10 atoms, 108 k-points): 11 s (bands at 65 k-points) and 13 s (bands at 72 k-points) on 4 vCPUs (AMD EPYC).", "r²SCAN single point with band energies, 4 runs (10 atoms, 108 k-points): from 10 s (bands at 273 k-points) to 14 s (bands at 261 k-points) on 16 vCPUs (AMD EPYC), summing to 46 s.", "BoltzTraP2, band interpolation and Boltzmann transport (10 atoms, 5 bands, 639 irreducible k-points): 43 s on 4 vCPUs (AMD EPYC).", "Together these used 17 vCPU-minutes."]}}